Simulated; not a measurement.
{"formula": "Ba2FeO3F", "space_group": "P4/nmm", "property": "electric field gradients and quadrupole couplings", "method": {"name": "r²SCAN+U (U = 2.5 eV on Fe)", "program": "dft", "known_error": "In our tests on 74 crystals, none a known magnet or with a U, 83 quadrupole couplings lay typically 10% from the measured ones, but small ones can be far off, and in four salts with nearly degenerate d orbitals Fe's Mössbauer splittings were mostly 1.6 to 3 times too large."}, "notes": ["The gradients are for atoms at rest. Vzz is the tensor's principal value of largest size. A coupling is the size of eQVzz/h, for the isotope's tabulated quadrupole moment Q (Stone, IAEA, INDC(NDS)-0833, 2021). A site's number counts its element's sites in the structure's order.", "The gradients are those of the magnetic state, whose order, uneven filling of the orbitals or slight distortion can give a site a gradient or an asymmetry that the structure's symmetry forbids. Where it makes a site's atoms differ, the largest is given. An NQR line leaves out the hyperfine field of that order, which would split it.", "The remaining notes are on the crystal's structure and ground state.", "In our tests on oxides, the gap in r²SCAN with a U missed measured ones by 0.5 eV on average, and was about as often too wide as too narrow.", "r²SCAN+U can choose the wrong magnetic order, or give one to a crystal that really has none."], "values": {"sites": {"Ba1": {"Vzz_1e21_V_per_m2": -1.74, "asymmetry": 0.0, "isotope": "137Ba", "quadrupole_coupling_size_MHz": 9.95, "highest_NQR_line_MHz": 4.97}, "Ba2": {"Vzz_1e21_V_per_m2": -9.45, "asymmetry": 0.0, "isotope": "137Ba", "quadrupole_coupling_size_MHz": 53.9, "highest_NQR_line_MHz": 27.0}, "Fe": {"Vzz_1e21_V_per_m2": 3.33, "asymmetry": 0.0}, "O1": {"Vzz_1e21_V_per_m2": 2.92, "asymmetry": 0.0, "Vzz_axis": "along c (towards a neighbouring Fe)", "isotope": "17O", "quadrupole_coupling_size_MHz": 1.81, "highest_NQR_line_MHz": 0.542}, "O2": {"Vzz_1e21_V_per_m2": 5.77, "asymmetry": 0.71, "Vzz_axis": "at right angles to c (towards a neighbouring Fe)", "isotope": "17O", "quadrupole_coupling_size_MHz": 3.57, "highest_NQR_line_MHz": 0.991}, "F": {"Vzz_1e21_V_per_m2": -0.51, "asymmetry": 0.0}}}, "structure": {"origin_choice": 2, "cell": {"a": 3.977, "c": 14.068}, "sites": [["Ba", "2c", 0.25, 0.25, 0.1044], ["Ba", "2c", 0.25, 0.25, 0.3773], ["Fe", "2c", 0.25, 0.25, 0.7738], ["O", "2c", 0.25, 0.25, 0.9098], ["O", "4f", 0.75, 0.25, 0.25], ["F", "2c", 0.25, 0.25, 0.572]], "relaxed_in": "r²SCAN+U (U = 2.5 eV on Fe)", "starting_structure": "a calculated one from the Open Quantum Materials Database"}, "ground_state": {"method": "r²SCAN+U", "program": "dft", "energy_above_hull_meV_per_atom": 0, "magnetic_order": "antiferromagnetic"}, "notes_on_the_results": {"notes": ["By Löwdin's projections, O1's p orbital along the axis of Vzz holds 1.64 electrons, and the two across it 1.70 each on average; O2's p orbital along the axis of Vzz holds 1.64 electrons, and the two across it 1.72 each on average. These counts move charge from anions to cations, so they compare only between sites with like neighbours, and to about 0.03 electron. In our tests an imbalance of under 0.2 electron followed the gradient poorly."]}, "run_times": {"this_property": ["r²SCAN+U single point with electric field gradients (28 atoms, 100 k-points, spin-polarised): 57 s on 16 vCPUs (AMD EPYC).", "r²SCAN+U single point (28 atoms, 100 k-points, spin-polarised): 91 s on 16 vCPUs (AMD EPYC).", "Together these used 39 vCPU-minutes."]}}